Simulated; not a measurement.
{"formula": "InGa3P4", "space_group": "P-43m", "property": "point defect", "of": {"defect": "P on In's site"}, "method": {"name": "HSE06 supercell at one k-point, with the atoms held where r²SCAN left them after a search in PBEsol, and corrected for its size", "program": "VASP 6.6.1, with our DFT code for the band gap and the permittivities, and pydefect 0.10.1 for the correction", "known_error": "This sort of defect wasn't checked systematically, but donors' levels deeper than 0.1 eV were 0.3 eV from measured ones on average, and anion vacancies' 0.5 eV."}, "notes": ["Only the nearest neighbours are listed, so longer bonds may be left out.", "The remaining notes are on the crystal's structure and ground state.", "The gap in r²SCAN is typically 20 to 30% too narrow, by our tests."], "caution": "Some of these results are doubtful; see the notes after them.", "structure": {"cell": {"a": 5.566}, "sites": [["In", "1a", 0, 0, 0], ["Ga", "3c", 0, 0.5, 0.5], ["P", "4e", 0.2602, 0.2602, 0.2602]], "relaxed_in": "r²SCAN", "starting_structure": "an ordered model of a disordered alloy, made by putting other elements into a structure from the Materials Project or the Crystallography Open Database and relaxing it with the learned potential PET-OMat"}, "values": {"host_band_gap_eV": 2.04, "stable_charges": [2, 0, -1], "further_charges_may_be_stable": true, "transition_levels": [{"charges": "+2/0", "above_valence_band_eV": 1.25, "below_conduction_band_eV": 0.79}, {"charges": "0/-1", "above_valence_band_eV": 2.04, "below_conduction_band_eV": 0.0}]}, "ground_state": {"method": "r²SCAN", "program": "our DFT code", "energy_above_hull_meV_per_atom": 25, "magnetic_order": "none"}, "repeats": [{"of": "the study of a defect in HSE06", "report": ["Our DFT code repeated one HSE06 run for each charge that counts, on the structure that was picked from VASP's runs, with its own PAW files. Counting from the valence-band top, it has (+2/+1) at 1.24 eV; (+1/0) at 1.24 eV; (0/−1) at 2.04 eV, where VASP has (+2/0) at 1.25 eV; (0/−1) at 2.04 eV. VASP's values are in brackets. The gap, the step from the supercell's k-point to the true valence-band top and the permittivity weren't repeated. Our DFT code's orbitals weren't examined, so VASP's runs decide which states count."], "run_times": {"this_calculation": ["Our DFT code, HSE06 single point, 6 runs (48 atoms, 1 k-point): from 30 s to 80 s (spin-polarised, charged cell) on 16 vCPUs (AMD EPYC), summing to 4.7 min.", "pydefect, finite-size charge corrections, 4 runs: 2 to 3 s each on 4 vCPUs (Intel Xeon), summing to 9 s.", "Our DFT code, r²SCAN single point with band energies (8 atoms, 108 k-points, bands at 26 k-points): 8 s on 4 vCPUs (AMD EPYC).", "Together these used 77 vCPU-minutes."]}}], "notes_on_the_results": {"notes": ["Charges from +2 to −2 were calculated, in a supercell of 48 atoms whose images lie 9.6 Å apart. There, at one mean-value k-point, away from Γ, VASP relaxed 19 defect structures with PBEsol, and then, with r²SCAN, the best at each charge that the defect held. A relaxation stops, often at its first step in the second functional, once it is predicted to gain under 4 meV more in the first or 8 meV in the second, and that gain is counted. One that runs out of steps may have up to 50 meV left. The size correction (after Kumagai and Oba) uses a static permittivity of 11.9.", "VASP then ran HSE06 on five of the defect's structures and on the perfect cell, with the atoms held. Those are the states that were stable in r²SCAN or might become so, and the hybrid hasn't tested any other charge. The valence-band top is the perfect cell's highest level, moved by r²SCAN's step from its k-point to the true top, and the gap of 2.0 eV is HSE06's by our DFT code.", "As the Fermi level rises through the gap, the defect's charge goes from +2 to 0, then −1. (+2/0) lies 1.25 eV above the valence-band top and 0.79 eV below the conduction-band bottom. It takes more than one electron at once, but there the charge +1 lies 0.02 eV higher, so near that a negative U isn't shown. (0/−1) lies 2.04 eV above the valence-band top and 0.00 eV below the conduction-band bottom.", "Counting from the valence-band top, the study from r²SCAN's energies, in the same gap, has (+2/+1) at 1.13 eV; (+1/0) at 1.26 eV; (0/−1) at 1.89 eV.", "At a charge of +2, it has 4 P at 2.26 Å, where In had 4 P at 2.51 Å. At a charge of 0, it has 3 P at 2.23 Å, where In had 4 P at 2.51 Å, and lies 1.2 Å off the site. At a charge of −1, with one unpaired electron and 70% of the atoms' spin on three P, it has 3 P at 2.25 to 2.37 Å, where In had 4 P at 2.51 Å, and lies 1.0 Å off the site.", "The level (0/−1) lies so near the conduction-band bottom that the charge −1 may not be stable."]}, "run_times": {"this_property": ["Our DFT code, r²SCAN single point (8 atoms, 54 k-points): 6 s on 4 vCPUs (AMD EPYC).", "Our DFT code, HSE06 single point with band energies (8 atoms, 54 k-points, bands at 1 k-point): 13 s on 16 vCPUs (AMD EPYC).", "Our DFT code, r²SCAN single point with band energies (8 atoms, 108 k-points, bands at 4 k-points): 6 s on 4 vCPUs (AMD EPYC).", "Our DFT code, r²SCAN DFPT Γ-point phonons, permittivity and Born charges with their ground state (8 atoms, 5×5×5 k-mesh, 7×7×7 k-mesh for the density and further k-points of its own for the field's response): 20 s on 16 vCPUs (AMD EPYC).", "pydefect, finite-size charge corrections, 21 runs: 2 s each on 4 vCPUs, summing to 42 s.", "Its runs, timed or not, include those on the perfect crystal, and the semilocal search for the defect's structures."]}}